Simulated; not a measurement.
{"formula": "MnSbS3", "space_group": "Pnma", "property": "orbital make-up of the electronic states", "method": {"name": "r²SCAN+rVV10, with Löwdin's projections of the states", "program": "our DFT code", "known_error": "In our tests on 61 crystals, our DFT code and VASP agreed within 0.05 eV on a centre and 1 point on a share nine times in ten, but another choice of orbitals often changes a share by 10 to 60% of itself, and typically moves a centre by 0.1 eV, or by 0.3 for an early metal's d and 0.7 for a metal's p."}, "notes": ["Our DFT code projects the states on free atoms' orbitals, made orthogonal by Löwdin's method, and our own script averages over energy, so counts and shares are approximate.", "A shell's centre is the mean energy of the middle 80% of its filled states, over all its element's atoms, and its marks are the means around their 10% and 90% points. Its count includes its share of the bonds, so a formally empty shell has one too.", "Energies are from the Fermi level, and states are counted down to −12 eV, or −17 for Sb 5s, Sb 5p and S 3p. A shell may have gaps between its marks, so its centre is a mean and needn't be a level. Weight in a distant band can pull a mark far out, and the centre too.", "Densities of states are of both spins, and are converged to about 5%, except beside narrow peaks and in dips. Those at the Fermi level are averaged over about 0.1 eV, so beside a steep edge they take in its tail.", "The rest of the states lies in shells that aren't named, such as most elements' outer s, or in no orbital, as between the atoms. Most metals' empty p shells aren't projected on, so their neighbours' counts and shares take in part of that weight.", "These states are calculated without spin–orbit coupling, which would split Sb 5p.", "The remaining notes are on the crystal's structure and ground state.", "r²SCAN+rVV10 can give a metal moments that are too large, or that the real one lacks, and can choose the wrong order."], "caution": "The crystal's structure or ground state is in some doubt; see the notes after the results.", "values": {"filled_shells": {"Mn 3d": {"electrons_per_atom": 5.3, "centre_eV": -3.54, "lower_mark_eV": -5.1, "upper_mark_eV": -1.6}, "Sb 5s": {"electrons_per_atom": 1.9, "centre_eV": -8.91, "lower_mark_eV": -14.4, "upper_mark_eV": -2.2}, "Sb 5p": {"electrons_per_atom": 2.4, "centre_eV": null, "lower_mark_eV": null, "upper_mark_eV": -2.0}, "S 3p": {"electrons_per_atom": 4.7, "centre_eV": -3.57, "lower_mark_eV": -6.2, "upper_mark_eV": -1.5}}, "states_at_the_fermi_level_per_eV_per_atom": 0.093, "mean_states_per_eV_per_atom_in_ranges_from_the_fermi_level": {"−1.5 to 0 eV": 0.27, "−0.3 to 0 eV": 0.12, "0 to 0.3 eV": 0.24, "0 to 1.5 eV": 0.25}, "shares_at_the_fermi_level_percent": {"S 3p": 54, "Mn 3d": 34, "Sb 5p": 6, "Sb 5s": 1, "the rest": 5}, "states_at_the_fermi_level_per_eV_per_atom_of_its_element": {"Mn 3d": 0.16, "Sb 5s": 0.003, "Sb 5p": 0.028, "S 3p": 0.084}}, "structure": {"cell": {"a": 8.684, "b": 3.737, "c": 12.821}, "sites": [["Mn", "4c", 0.1448, 0.25, 0.0432], ["Sb", "4c", 0.0223, 0.25, 0.6474], ["S", "4c", 0.1661, 0.25, 0.4785], ["S", "4c", 0.2878, 0.25, 0.2008], ["S", "4c", 0.5065, 0.25, 0.6076]], "relaxed_in": "r²SCAN+rVV10", "starting_structure": "a calculated one from the Alexandria database"}, "ground_state": {"method": "r²SCAN+rVV10", "program": "our DFT code", "energy_above_hull_meV_per_atom": 6, "magnetic_order": "antiferromagnetic"}, "notes_on_the_results": {"notes": ["Part of Sb 5p lies far down, among the s bands, which pull its lower mark down to −13.5 eV, and can pull its centre too, which comes out at −5.32 eV, so neither is given as a value.", "Within 1.5 eV of the Fermi level the density of states, per eV and atom and averaged over about 0.1 eV, is highest (0.97) at the upper end of that range. Unaveraged, it is under 0.002, as in a gap or a very light band, from about +0.72 to +1.03 eV.", "The remaining notes are on the crystal's structure and ground state.", "Against the structure on which the magnetic orders were first compared, the lowest one's relaxation strains the crystal by up to 1.2% and shifts atoms by up to 0.07 Å.", "The ground state's bands, in r²SCAN+rVV10, touch or overlap only slightly, and that functional can close a real gap."]}, "run_times": {"this_property": ["Our DFT code, r²SCAN+rVV10 single point with density of states (40 atoms, 90 k-points, 450-point k-mesh for the density of states, spin-polarised): 6.0 min on 16 vCPUs (AMD EPYC)."]}}